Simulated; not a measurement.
{"formula": "Cu3Ag", "space_group": "P-1", "property": "optical response and colour of a metal", "method": {"name": "r²SCAN", "program": "dft", "known_error": "In our tests on 21 metals, its reflectance near 633 nm missed the measured one by 4 percentage points in the median, but by 19 to 28 in copper, TiN and AuAl₂, and in an earlier test by 38 in VN."}, "notes": ["The spectrum is that of independent particles, without local fields or spin–orbit coupling. The free electrons' damping isn't calculated, but taken as 0.1 eV. The transitions between bands are smeared by 0.1 eV, and their lifetimes, which would smooth peaks and dips, are left out.", "A reflectance is a flat surface's at normal incidence, and the colour is that of its mirror reflection in daylight. They and ε are means over polarisations. The film is free-standing and has that mean ε, and the sunlight is AM1.5G. The sphere is far smaller than the wavelength, and a value for a range is a mean over photon energy.", "r²SCAN puts the filled d bands of Cu and Ag too high, so any transitions from them begin too low, in a true metal by some tenths of an eV.", "The lowest plasmon is taken as the first energy at which ε₁ rises through zero with an ε₂ under 2, or under 5 if that zero is sharp. The strongest peak of energy loss can lie far higher. Over 8 eV ε₁ often grazes zero, so the plasmon can be many eV wide, and another zero could have counted. Its energy hasn't been tested against measurement."], "caution": "The crystal's structure or ground state is in some doubt; see the notes after the results.", "values": {"unscreened_plasma_energy_of_free_electrons_eV": 8.69, "least_unscreened_plasma_energy_over_polarisations_eV": 8.44, "polarisation_of_plasmon_and_onset": "none, as they are those of the mean ε", "lowest_plasmon_eV": 8.92, "interband_onset_eV": null, "reflectance_percent": {"450 nm": 56, "550 nm": 67, "633 nm": 75, "650 nm": 79}, "permittivity_at_633_nm": {"ε1": -10, "ε2": 6.3}, "interband_ε2": {"0.5 eV": 10, "0.75 eV": 2.7, "1 eV": 1.1, "1.25 eV": 0.56, "1.5 eV": 0.35, "2 eV": 5.7, "3 eV": 6.0, "5 eV": 4.9}, "plasmonic_quality_−ε1/ε2_at_633_nm": 1.7, "colour_CIELAB": {"L*": 86, "a*": 1, "b*": 10, "C*": 10}, "sunlight_absorbed_by_an_opaque_piece_percent": 18, "daylight_through_a_10_nm_film_percent": 44, "width_of_hyperbolic_range_eV": 0.0, "absorption_of_a_small_sphere_in_water_um2_per_um3": {"400 to 700 nm": 31, "700 to 1350 nm": 0.75}, "mean_interband_ε2_from_800_to_2500_nm": 2.0}, "structure": {"cell": {"a": 4.556, "b": 4.567, "c": 5.275, "alpha": 90.26, "beta": 106.59, "gamma": 99.51}, "sites": [["Cu", "2i", 0.237, 0.1209, 0.439], ["Cu", "2i", 0.2442, 0.1153, 0.9332], ["Cu", "2i", 0.249, 0.6402, 0.6851], ["Ag", "2i", 0.2635, 0.6241, 0.1945]], "relaxed_in": "r²SCAN", "starting_structure": "a calculated one from the Open Quantum Materials Database"}, "ground_state": {"method": "r²SCAN", "program": "dft", "energy_above_hull_meV_per_atom": 97, "magnetic_order": "none"}, "notes_on_the_results": {"notes": ["The free electrons' plasma energy is 8.69 eV (8.9 at 33° from a, 8.8 at 18° from b and 8.4 along c). With the transitions between bands, the lowest plasmon lies at 8.92 eV, where the mean ε₁ rises through zero and ε₂, with the free electrons' part, is 2.0.", "Up to 8 eV, the mean ε₂ of the transitions between bands has a local peak of 6.9 at 4.3 eV. It is already over 1 at 0.3 eV, the lowest energy that is looked at, so no onset is given. But it falls under 1 higher up. Counting only energies below 5 eV, it stays there longest from 1.03 eV, and that stretch ends at 1.71 eV. A clear window, in which it stays under 1 just above the plasmon, is looked for only where the plasmon lies under 5 eV.", "The absorption of a small sphere of it in water has no strong, clear peak between 0.5 and 5 eV, but rises to 104 μm² per μm³ by 5 eV. The sphere's plasmon needs ε₁ near −3.5 and a small ε₂.", "The remaining notes are on the crystal's structure and ground state.", "Another structure of this formula, one from OQMD in space group P4/nmm, lies 40 meV per atom below the crystal."]}, "run_times": {"this_property": ["r²SCAN single point with independent-particle optics (8 atoms, 640 k-points, 113 bands, k·p interpolation between the k-points): 1.9 min on 16 vCPUs (Intel Xeon)."]}}